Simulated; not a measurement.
{"formula": "YPd5As", "space_group": "P4/mmm", "property": "phonon-limited electrical resistivity", "method": {"name": "Harmonic phonons and their coupling to the electrons by linear response in r²SCAN, without spin–orbit coupling, and then the Boltzmann equation, whose result our own script scales to the converged plasma energy", "program": "dft", "known_error": "In our tests it gave 0.35 to 1.6 times the measured resistivities of 37 compounds, and typically 0.85 times."}, "notes": ["The mesh of phonons stands for a supercell 12 Å wide. The electrons' smearing of 0.4 eV, with which the phonons were calculated, can hide a weak charge-density wave. For the sums over the Fermi surface, the phonons and their coupling were interpolated onto a much denser mesh.", "The resistivity that is given without an axis is the inverse of the conductivity's mean over directions, the mean free path is a mean too, and the plasma energy a root mean square.", "In our tests on 20 superconductors, λ in r²SCAN was typically 1.5 times the value inferred from experiment."], "values": {"resistivity_300K_microohm_cm": 21, "resistivity_by_axis_300K_microohm_cm": {"a": 25, "c": 16}, "resistivity_rise_300K_percent_per_K": 0.35, "resistivity_77K_microohm_cm": 3.7, "resistivity_of_8nm_wire_along_best_of_three_axes_300K_microohm_cm": 46, "current_weighted_mean_free_path_300K_nm": 17, "drude_lifetime_300K_fs": 23, "electronic_thermal_conductivity_by_wiedemann_franz_300K_W_per_m_K": 35, "plasma_energy_eV": 3.2, "plasma_energy_by_axis_eV": {"a": 3.1, "c": 3.4}, "root_mean_square_fermi_speed_1e6_m_per_s": 0.48, "states_of_both_spins_at_fermi_level_per_eV_per_atom": 0.29, "electron_phonon_coupling_lambda": 0.21, "transport_electron_phonon_coupling": 0.19, "phonon_energy_below_which_half_of_the_transport_coupling_lies_meV": 14, "phonon_energy_below_which_half_of_the_resistivity_at_77K_lies_meV": 12}, "structure": {"cell": {"a": 4.08, "c": 7.109}, "sites": [["Y", "1a", 0, 0, 0], ["Pd", "1c", 0.5, 0.5, 0], ["Pd", "4i", 0, 0.5, 0.2924], ["As", "1d", 0.5, 0.5, 0.5]], "relaxed_in": "r²SCAN", "starting_structure": "a calculated one from the Alexandria database"}, "ground_state": {"method": "r²SCAN", "program": "dft", "energy_above_hull_meV_per_atom": 0, "magnetic_order": "none"}, "notes_on_the_results": {"notes": ["In μΩ cm, the resistivity is 1207 times the transport coupling, λ_tr, over the square of the plasma energy in eV, times 0.97 for how fully 300 K excites the phonons, and times 0.96 for the rest: the current favours the states that scatter least, and the bands change within kT of the Fermi level. The rise with temperature and the value at 77 K are by Ziman's formula, which at 77 K lay 10 to 80% above the full Boltzmann equation in our tests.", "The wire is a square one along c, the best of three directions at right angles, whose walls scatter every electron diffusely. Wires in other directions may differ: in our two tests on cubic metals, they gave up to 7% more in NiAl, and about twice as much in ReO₃.", "The mean free path isn't scaled to the converged plasma energy, and its convergence with the mesh for the Fermi surface wasn't checked. With an eighth of the points on the mesh for the Fermi surface, the resistivity comes out 1% lower, and the wire's differs by under 1%. The full mesh's density of states is within 3% of the converged one. The phonons' own mesh wasn't refined. At q = (0.5, 0, 0), q = (0.5, 0, 0.5), q = (0.5, 0.5, 0) and q = (0.5, 0.5, 0.5) in the reciprocal axes of the cell that is given, where a distortion would double the primitive cell, the phonons are merely interpolated, so an instability there could be missed."]}, "run_times": {"this_property": ["r²SCAN single point, 2 runs (7 atoms): 7 s (72 k-points) and 22 s (720 k-points) on 4 vCPUs (Intel Xeon).", "r²SCAN relaxation (7 atoms, 384 k-points, 4 steps): 21 s on 4 vCPUs (Intel Xeon).", "r²SCAN DFPT electron–phonon coupling with its ground state, Boltzmann resistivity and Eliashberg equations (7 atoms, 486 k-points, 18-point q-mesh, 9,216-point fine k- and q-mesh): 5.4 min on 60 vCPUs (Intel Xeon).", "Together these used 5.4 vCPU-hours."]}}